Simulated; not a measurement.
{"formula": "AgRuO4F", "space_group": "C2/m", "property": "Mössbauer parameters", "of": {"nucleus": "99Ru"}, "method": {"name": "r²SCAN", "program": "dft", "known_error": "In our tests its isomer shifts missed 11 measured ones by 0.06 mm/s on average, of a range of 1.9."}, "notes": ["The parameters are for atoms at rest. Velocities are for the γ ray of 89.4 keV. The coupling is eQVzz, for the excited level's tabulated quadrupole moment Q of +231 mb (Stone, IAEA, INDC(NDS)-0833, 2021).", "The isomer shift is against Ru metal, from the density at the nucleus by a straight line that is fitted to the measured shifts of 11 sites. Four of those are complex ions, which we calculated in salts of our own choice. We haven't compared this nucleus's calculated couplings with measured ones.", "The remaining notes are on the crystal's structure and ground state.", "r²SCAN puts Cu's and Ag's filled d levels too high, so such a compound's gap is typically 0.8 to 1.5 eV too narrow, and can close."], "structure": {"cell": {"a": 9.02, "b": 7.523, "c": 7.861, "beta": 117.78}, "sites": [["Ag", "4i", 0.2004, 0, 0.1666], ["Ru", "4i", 0.3632, 0, 0.7157], ["O", "4i", 0.3469, 0, 0.4899], ["O", "4i", 0.4252, 0, 0.1251], ["O", "8j", 0.2274, 0.3124, 0.2575], ["F", "4i", 0.0473, 0, 0.8528]], "relaxed_in": "r²SCAN", "starting_structure": "a calculated one from the Alexandria database"}, "values": {"sites": {"Ru": {"isomer_shift_mm_per_s": 0.84, "quadrupole_coupling_mm_per_s": -0.38, "Vzz_1e21_V_per_m2": -4.89, "asymmetry": 0.02, "Vzz_axis": "along a"}}}, "ground_state": {"method": "r²SCAN", "program": "dft", "energy_above_hull_meV_per_atom": 90, "magnetic_order": "none"}, "notes_on_the_results": {"notes": ["By Löwdin's projections, Ru's d orbitals hold 5.82 electrons, and dxy + dx²−y² − (dxz + dyz)/2 − dz² is −0.09, with z along the axis of Vzz. These counts move charge from anions to cations, so they compare only between sites with like neighbours, and to about 0.03 electron. A positive imbalance makes Vzz more positive, but uneven p orbitals, which aren't counted, often outweigh it."]}, "run_times": {"this_property": ["r²SCAN single point with electric field gradients (14 atoms, 175 k-points): 21 s on 4 vCPUs (AMD EPYC).", "r²SCAN single point (14 atoms, 175 k-points): 23 s on 4 vCPUs (AMD EPYC).", "Together these used 2.9 vCPU-minutes."]}}